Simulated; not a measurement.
{"formula": "TlCd(NO2)3", "space_group": "R3", "property": "point defect", "of": {"defect": "interstitial O"}, "method": {"name": "HSE06 supercell at one k-point, with the atoms held where r²SCAN left them after a search in PBEsol, and corrected for its size", "program": "VASP 6.6.1, with our DFT code for the band gap and the permittivities, and pydefect 0.10.1 for the correction"}, "notes": ["Charges from +2 to −2 were calculated, in a supercell of 88 atoms whose images lie 10.7 Å apart. There, at one mean-value k-point, away from Γ, VASP relaxed 16 defect structures with PBEsol, and then, with r²SCAN, the best at each charge that the defect held. A relaxation stops, often at its first step in the second functional, once it is predicted to gain under 4 meV more in the first or 8 meV in the second, and that gain is counted. One that runs out of steps may have up to 50 meV left. The size correction (after Kumagai and Oba) uses a static permittivity of 10.5 to 10.8 by axis.", "Each charge's spin was chosen at a k-point that splits degenerate levels, and in PBEsol unless another came close there, so a higher one may be the true one. Only its likeliest places were calculated, so a lower one may have been missed. Only the nearest neighbours are listed, so longer bonds may be left out.", "The remaining notes are on the crystal's structure and ground state.", "The gap of an oxide of Zn, Cd, In or tetravalent Sn in r²SCAN is often half the real one.", "With spin–orbit coupling a gap in r²SCAN is usually too narrow, so it needn't be nearer the real one than the gap without."], "caution": "Some of these results are doubtful; see the notes after them.", "values": {"host_band_gap_eV": 3.85, "stable_charges": [0, -1, -2], "transition_levels": [{"charges": "0/-1", "above_valence_band_eV": 1.21, "below_conduction_band_eV": 2.65}, {"charges": "-1/-2", "above_valence_band_eV": 3.5, "below_conduction_band_eV": 0.35}]}, "structure": {"cell": {"a": 7.615, "c": 9.151}, "sites": [["Tl", "3a", 0, 0, 0], ["Cd", "3a", 0, 0, 0.4758], ["N", "9b", 0.1699, 0.7814, 0.32], ["O", "9b", 0.0013, 0.7671, 0.2945], ["O", "9b", 0.1119, 0.3764, 0.4265]], "relaxed_in": "r²SCAN", "starting_structure": "a calculated one from the Materials Project"}, "ground_state": {"method": "r²SCAN", "program": "our DFT code", "energy_above_hull_meV_per_atom": 106, "magnetic_order": "none"}, "notes_on_the_results": {"notes": ["VASP then ran HSE06 on five of the defect's structures and on the perfect cell, with the atoms held. Those are the states that were stable in r²SCAN or might become so, and the hybrid hasn't tested any other charge. The valence-band top is the perfect cell's highest level, moved by r²SCAN's step from its k-point to the true top, and the gap of 3.9 eV is HSE06's by our DFT code. These values leave out spin–orbit coupling, which narrows the ground state's gap by 0.14 eV.", "As the Fermi level rises through the gap, the defect's charge goes from 0 to −1, then −2. (0/−1) lies 1.21 eV above the valence-band top and 2.65 eV below the conduction-band bottom. (−1/−2) lies 3.50 eV above the valence-band top and 0.35 eV below the conduction-band bottom. No positive state was found to be stable in the gap (though the crossing (+1/0) lies only 0.08 eV inside the valence band).", "Counting from the valence-band top, the study from r²SCAN's energies, in the same gap, has (+1/0) at 0.20 eV; (0/−1) at 1.23 eV; (−1/−2) at 3.25 eV.", "At a charge of −2, it has 1 N at 1.41 Å and 1 Cd at 2.21 Å, and 2 Tl atoms have moved 0.7 to 0.9 Å towards it. At a charge of −1, with one unpaired electron and 49% of the atoms' spin on one N, it has 1 N at 1.33 Å. At a charge of 0, it has 1 O at 1.38 Å.", "At a charge of +1, HSE06 leaves a force of 1.4 eV/Å, net of any in the perfect cell, on an atom of a localised state that misses being stable by 0.08 eV, so that state might gain up to some tenths of an eV by relaxing.", "Not every starting structure settled in the search for a distortion that traps a hole at a charge of −2, so a lower state at a charge of −1 may have been missed.", "In the study in r²SCAN, the last electron at a charge of −2 is bound hardly more deeply, if at all, than one that traps itself in the perfect crystal, which gains 1.03 eV with its self-interaction avoided. So it may belong or pass to the host, and that charge may not be stable. In such a compound of Tl, HSE06's gap may be too wide as well as too narrow, and the levels' depths err with it.", "The remaining notes are on the crystal's structure and ground state.", "Learned potentials relaxed some other structures of this formula and put them higher, and DFT didn't calculate them, so one may still be lower."], "on_the_method": {"known_error": "This sort of defect wasn't checked systematically, but donors' levels deeper than 0.1 eV were 0.3 eV from measured ones on average, and anion vacancies' 0.5 eV."}}, "run_times": {"this_property": ["Our DFT code, r²SCAN single point (11 atoms, 250 k-points): 20 s on 4 vCPUs (Intel Xeon).", "Our DFT code, HSE06 single point with band energies (11 atoms, 54 k-points, bands at 2 k-points): 25 s on 16 vCPUs (AMD EPYC).", "Our DFT code, r²SCAN single point with band energies (11 atoms, 128 k-points, bands at 4 k-points): 13 s on 4 vCPUs (Intel Xeon).", "Our DFT code, r²SCAN DFPT Γ-point phonons, permittivity and Born charges with their ground state (11 atoms, 108 k-points, further k-points of its own for the field's response): 20 s on 16 vCPUs (AMD EPYC).", "pydefect, finite-size charge corrections, 26 runs: 1 to 5 s each on 4 vCPUs, summing to 69 s.", "Its runs, timed or not, include those on the perfect crystal, and the semilocal search for the defect's structures."]}}